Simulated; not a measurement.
{"formula": "AuO", "space_group": "P2_1/c", "property": "band gap under pressure", "method": {"name": "r²SCAN, from cells of slightly less and more volume with the shape and atoms relaxed, at 0 K", "program": "dft", "known_error": "In our tests of r²SCAN on nine mostly stiff crystals without moments, the gap's dE/d ln V was on average 1.0 eV from the measured one and its dE/dP 7 meV per GPa, though a soft crystal's error per GPa can be many times that."}, "notes": ["The slopes leave out spin–orbit coupling, which can change them."], "caution": "Some of these results are doubtful; see the notes after them.", "values": {"gap_slope_with_pressure_meV_per_GPa": 0.4, "gap_slope_with_log_volume_eV": -0.03, "least_direct_gap_slope_with_log_volume_eV": -0.75, "hydrostatic_bulk_modulus_GPa": 78.4}, "structure": {"cell": {"a": 5.898, "b": 3.783, "c": 5.64, "beta": 110.34}, "sites": [["Au", "2a", 0, 0, 0], ["Au", "2d", 0.5, 0, 0.5], ["O", "4e", 0.1942, 0.2269, 0.809]], "relaxed_in": "r²SCAN", "starting_structure": "a calculated one from the Open Quantum Materials Database"}, "ground_state": {"method": "r²SCAN", "program": "dft", "energy_above_hull_meV_per_atom": 11, "band_gap_eV": 0.3, "band_gap_with_spin_orbit_eV": 0.3, "magnetic_order": "none"}, "notes_on_the_results": {"notes": ["With 1% less and more volume (steps of 0.01 in ln V), and the shape and atoms relaxed, the pressure changes by +0.80 and −0.77 GPa, which is a bulk modulus of 78.4 GPa. Each 1% of volume changes a by −0.17%, b by 1.07% and c by 0.06%, and the angles too.", "The r²SCAN gap changes by 0 meV when squeezed and by −1 meV when stretched, so dE/d ln V is −0.03 eV and dE/dP is 0.4 meV per GPa.", "The least direct gap changes by +8 meV when squeezed and by −7 meV when stretched, so its dE/d ln V is −0.75 eV and its dE/dP is 9.6 meV per GPa.", "A slope of under 1 eV in the volume is within the method's error, so even its sign is unsure.", "The remaining notes are on the crystal's structure and ground state.", "Another structure of this formula, one from OQMD in space group C2/c, lies 7 meV per atom below the crystal.", "In r²SCAN, a gap as narrow as this crystal's is often half the real one, or less."]}, "run_times": {"this_property": ["r²SCAN relaxation in a fixed cell, 7 runs (8 atoms, 336 k-points): from 7 s (1 step) to 12 s (3 steps) on 16 vCPUs (AMD EPYC), summing to 62 s.", "r²SCAN single point with band energies, 3 runs (8 atoms, 200 k-points, bands at 87 k-points): 11 to 13 s each on 4 vCPUs (AMD EPYC), summing to 37 s.", "Together these used 19 vCPU-minutes."]}}